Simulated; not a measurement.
{"film": "amorphous In–Ga–Zn oxide (In:Ga:Zn = 2:1:3)", "defect": "one added H", "method": "Plane-wave PAW DFT in VASP 6.6.1, with the potentials In_d, Ga_d_GW, Zn, O and H, at 450 eV, in a periodic amorphous cell of about 72 metal atoms, made self-consistent at the one k-point (¼, ¼, ¼). Each run begins with a rough one in PBEsol, which in a charged cell gives a BRMIX warning, as it starts from neutral atoms. Every run is a single point at a structure that r²SCAN relaxed in our DFT code, in a cell that a learned potential had quenched. A defect's structure is a minimum from a search about one site. It needn't be the lowest there, nor its charge the stable one. The cell has one defect for about 100 O, and a uniform background cancels any charge. Its O are matched to the perfect film's by the least movement, which also names any vacant site, and a distance from the defect is from the nearest of that site and its H. r²SCAN and LAK are meta-GGAs, and HSE06 is a screened hybrid. A quadrupole coupling, as NMR sees it, is C_Q = eQV_zz/h, where V_zz is the largest principal value in size of the electric field gradient at the nucleus, with the atoms at rest and no spin. η is that tensor's asymmetry, from 0 to 1, and near 1 the sign of C_Q means little. Q is 2.85783 for ²H, −25.58 for ¹⁷O, 772 for ¹¹⁵In, 107 for ⁷¹Ga and 122 for ⁶⁷Zn, in mb (Pyykkö, Mol. Phys. 116, 1328, 2018), the last good to 8%. The cores are frozen, so their polarisation is left out. The atoms described are any H, any hydroxyl's O, the nearest metal to any H on metal and, where electrons are trapped, the nearby metal or pair of metals whose spheres gain most s electrons in r²SCAN. Beside an H, those must also match the metals that hold the electrons in our DFT code. If that leaves no O or no metal, the most changed one is added, which is that within 4 Å whose 1s level the defect moves most, up or down. In, Ga and Zn count as bonded to O within 2.65, 2.35 and 2.5 Å, and to H within 2.45, 2.2 and 2.25, and H to O within 1.3.", "film's_making": "The film is modelled by 7 cubic, periodic and stoichiometric cells of 162 atoms, with no surface and no hydrogen of their own. A learned potential cooled each from a melt, at 10 K/ps from 1,900 to 700 K, at no pressure. 3 more of this film's cells were dropped for beginning to crystallise. r²SCAN relaxed the cells to zero pressure, though a cube keeps a shear stress of about 1 GPa, and aged them: it put a vacancy (neutral, and +2) or a proton at each O, or a hydride beside each metal atom, relaxed, undid that and relaxed again, and kept any form that was over 0.04 eV lower with no O–O or metal–metal bond. A wider search can still find lower ones. A sputtered or ALD film isn't made so, and its structure may differ.", "known_errors": "Against PySCF's r²SCAN with all electrons in 11 small molecules, the gradients at In, Ga and Zn were on average 10 to 12% too small with the usual potentials, and 2 to 4% with semicore ones, which free the next s and p shells. With either they were about 4% too small at O, and 3% too large at H. In four cells of amorphous InGaZnO₄, semicore potentials raised In's by 10%, Ga's by 9% and Zn's by 4%. No value here is corrected for that. In five defects' cells with the usual potentials, a cutoff of 600 eV or four k-points moved an element's in r²SCAN by under 1% on average. No larger cell was tried, and no second code has repeated a film.", "lab_check": "Against seven measured couplings of Zn, Ga and O in crystalline oxides and hydroxides, r²SCAN's median miss was 20%, which misses our bar of 15%, LAK's 20% and HSE06's 18%. r²SCAN's were 20 to 26% too small at three Ga, 43% at the one Zn, and up to 17% too large at three O. With semicore potentials, which we tried afterwards, its median miss was 18%. We found none at In or H, or in a film.", "series": "Quadrupole couplings: added H atoms in amorphous In–Ga–Zn oxide (In:Ga:Zn = 2:1:3)", "cell": {"name": "cell 3, site 135", "atoms_with_no_defect": "In24 Ga12 Zn36 O90", "side_Å": 12.69, "film's_density_g/cm³": 6.06}, "charge": "−1", "hydrogen_is": "H on metal", "atoms_within_4_Å_of_the_defect_or_described_below,_by_their_numbers_in_this_cell,_xyz_in_Å": "H 162: 0.00 0.00 0.00; Zn 54: 0.38 -1.30 -1.09; In 14: 0.14 1.16 1.40; O 156: 1.88 -0.04 -1.62; O 73: -0.06 -2.44 0.60; O 83: -1.68 1.94 0.36; Zn 61: -1.77 -1.75 1.10; O 129: -1.42 -0.34 2.41; Zn 69: 1.40 -1.76 1.74; O 153: -1.24 -1.43 -2.14; O 135: 1.32 2.57 0.21; O 140: 1.54 0.01 2.52; Zn 56: -1.71 1.94 -1.58; In 6: 1.47 2.09 -1.93; O 77: -0.33 1.47 -2.87; Zn 71: 3.26 -0.01 -0.23; Zn 50: -2.80 0.79 1.63; Zn 52: -2.89 -0.85 -1.51; O 96: -3.46 -0.76 0.40; O 144: 3.08 -1.82 0.70; O 74: 1.23 -3.12 -1.67; O 137: -0.30 2.42 3.02; In 21: -0.80 -0.36 -3.87", "about_this_form": ["This form came from a search for H on metal, which usually isn't the lowest at this charge: in r²SCAN a hydroxyl beside a metal–metal bond is often lower.", "The film doesn't go back once this defect is undone, so its changes include a lasting rearrangement."], "nuclei": [{"nucleus": "²H of atom 162", "is": "an H on metal", "neighbours_(and_how_many_O_each_metal_has)": "Zn at 1.74 Å (4 O), In at 1.82 Å (5 O); nearest O at 2.49 and 2.52 Å", "C_Q_MHz": {"r²SCAN": 0.076, "LAK": 0.078, "HSE06": 0.079}, "η": {"r²SCAN": 0.01, "LAK": 0.01, "HSE06": 0.02}}, {"nucleus": "¹⁷O of atom 137", "is": "the most changed O within 4 Å", "neighbours_(and_how_many_O_each_metal_has)": "Zn at 1.94 Å (4 O), In at 2.04 Å (4 O), In at 2.10 Å (5 O)", "from_the_defect_Å": 3.88, "in_the_perfect_film": "Zn at 1.99 Å (4 O), In at 2.08 Å (4 O), Zn at 2.09 Å (4 O), In at 2.22 Å (6 O)", "moved_from_there_Å": 0.1, "in_the_perfect_film_in_r²SCAN": {"C_Q_MHz": -3.66, "η": 0.33}, "C_Q_MHz": {"r²SCAN": -4.09, "LAK": -3.85, "HSE06": -4.33}, "η": {"r²SCAN": 0.96, "LAK": 0.93, "HSE06": 0.94}}, {"nucleus": "⁶⁷Zn of atom 54", "is": "the nearest metal to an H on metal", "neighbours": "O at 1.93, 2.03, 2.09 and 2.09 Å; H at 1.74 Å; nearest metal Zn at 3.04 Å", "from_the_defect_Å": 1.74, "in_the_perfect_film": "O at 1.90, 1.92, 2.00 and 2.04 Å; nearest metal Ga at 2.98 Å", "moved_from_there_Å": 0.16, "in_the_perfect_film_in_r²SCAN": {"C_Q_MHz": 22.5, "η": 0.57}, "C_Q_MHz": {"r²SCAN": -8.3, "LAK": -8.4, "HSE06": -8.7}, "η": {"r²SCAN": 0.58, "LAK": 0.58, "HSE06": 0.52}}], "other_atoms_within_4_Å": {"columns": "the atom (and its neighbours), its distance from the defect in Å, C_Q in MHz in the perfect film in r²SCAN, the same here in r²SCAN, LAK and HSE06, and η here in r²SCAN", "rows": ["In 14 (5 O and 1 H, was 6 O) 1.82 -199 -215 -218 -224 0.90", "O 156 (InZn3, was In2Zn2) 2.49 1.69 -1.89 -1.75 -1.97 0.80", "O 73 (GaZn3) 2.52 -1.70 1.98 1.98 2.04 0.90", "O 83 (InZn3) 2.60 -1.83 -1.99 -1.93 -2.06 0.83", "Zn 61 (4 O) 2.73 30.4 27.9 28.5 28.3 0.32", "O 129 (InZn3) 2.82 -2.29 -3.18 -3.02 -3.28 0.77", "Zn 69 (4 O) 2.84 22.0 24.3 24.9 24.7 0.51", "O 153 (InZn2) 2.86 3.76 3.69 3.41 3.85 0.60", "O 135 (In4) 2.90 0.94 1.85 1.73 1.96 0.72", "O 140 (In2Zn) 2.95 4.32 4.26 3.94 4.48 0.60", "Zn 56 (4 O) 3.03 21.0 16.9 17.2 17.4 0.91", "In 6 (6 O) 3.21 -141 89 89 94 0.41", "O 77 (In2Zn) 3.24 4.93 4.54 4.27 4.70 0.49", "Zn 71 (4 O, was 5 O) 3.26 10.0 27.1 27.7 27.6 0.95", "Zn 50 (4 O) 3.34 -16.7 -19.1 -19.4 -19.9 0.47", "Zn 52 (4 O) 3.37 25.1 -24.3 -24.7 -25.3 0.92", "O 96 (InZn4) 3.57 -1.75 -1.85 -1.90 -1.79 0.52", "O 144 (InZn3) 3.65 -1.65 1.61 1.50 1.69 0.71", "O 74 (In2GaZn) 3.75 2.95 3.19 3.09 3.36 0.89", "In 21 (5 O) 3.96 69 53 54 55 0.45"]}, "run_times": ["r²SCAN ground state, with core levels and field gradients, in VASP, 2 runs (162 to 163 atoms): 637 to 955 s each on 16 vCPUs (Intel Xeon).", "LAK ground state, with core levels and field gradients, in VASP (163 atoms): 467 s on 16 vCPUs (AMD EPYC).", "HSE06 ground state, with core levels and field gradients, in VASP (163 atoms): 2,967 s on 16 vCPUs (AMD EPYC)."]}